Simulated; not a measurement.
{"formula": "Ti2NiAl3", "space_group": "P6_3/mmc", "property": "magnetic ordering temperature, exchange couplings and magnons", "method": {"name": "r²SCAN linear response, with a classical Monte Carlo", "program": "The DFT code and UppASD 6.0.2"}, "notes": ["The spins are turned slightly, with all the electrons free to relax, and the energy is mapped on E = −Σ J e·e over pairs of unit vectors, so a positive J favours parallel spins.", "The Curie–Weiss temperature is much rougher than an ordering temperature, and can have the wrong sign where couplings compete.", "A coupling's neighbours are the number of such pairs that an atom of its first site has, on average.", "The remaining notes are on the crystal's structure and ground state.", "r²SCAN can give a metal moments that are too large, or that the real one lacks, and can choose the wrong order."], "caution": "Some of these results are doubtful; see the notes after them.", "values": {"curie_temperature_K": 295, "mean_field_temperature_K": 524, "curie_weiss_temperature_K": 524, "model_keeps_the_order": true, "magnon_bandwidth_meV": 413, "mean_spins_with_what_they_induce_μB": {"Ti": 1.29}, "chief_couplings": [{"pair": "Ti–Ti", "distance_Å": 2.88, "neighbours": 1, "J_meV": 31.1}, {"pair": "Ti–Ti", "distance_Å": 3.13, "neighbours": 3, "J_meV": 37.6}, {"pair": "Ti–Ti", "distance_Å": 4.91, "neighbours": 6, "J_meV": 4.0}, {"pair": "Ti–Ti", "distance_Å": 4.95, "neighbours": 1, "J_meV": 2.0}, {"pair": "Ti–Ti", "distance_Å": 5.12, "neighbours": 6, "J_meV": -2.1}, {"pair": "Ti–Ti", "distance_Å": 5.88, "neighbours": 6, "J_meV": -2.5}, {"pair": "Ti–Ti", "distance_Å": 9.36, "neighbours": 12, "J_meV": -1.0}]}, "structure": {"cell": {"a": 5.121, "c": 7.831}, "sites": [["Ti", "4f", "1/3", "2/3", 0.0658], ["Ni", "2a", 0, 0, 0], ["Al", "6h", 0.8325, 0.665, 0.25]], "relaxed_in": "r²SCAN", "starting_structure": "a calculated one from the Materials Project"}, "ground_state": {"method": "r²SCAN", "program": "dft", "energy_above_hull_meV_per_atom": 0, "magnetic_order": "ferromagnetic"}, "notes_on_the_results": {"notes": ["In this calculation it is a metal. The moment on Ni (0.28 μB) counts as induced, and not as a spin. Induced moments are by Hirshfeld's partitioning.", "All of one atom's couplings add up to: Ti +135 meV. The model fades them out between 12 and 24 Å, and each sum is of the faded ones, though the chief couplings are given whole.", "In the model this order is stable against every small turn, so no spiral, canting or other order lies lower.", "Couplings that oppose this order cancel 34% of those that favour it. The Monte Carlo's figure is sensitive to errors in that share.", "The magnons are from linear spin-wave theory without anisotropy, and the stiffness D of ħω = Dq² is 239 meV Å². That is an exchange stiffness A of 2.8 pJ/m. But the long waves depend too much on distant couplings for that to be given as a value. The higher magnons would be broadened by the electrons' spin flips.", "The response is on a k-mesh of 700 points, with a smearing of 0.1 eV.", "A metal's distant couplings converge slowly. In our test on 142 metals of up to 16 atoms, by the force theorem, a k-mesh 1.5 times as fine, with the couplings faded out by 36 Å, changed the mean-field temperature by a median 1%. It changed those stiffnesses and magnon speeds that we would give as values by a median 3%, and one in ten by over 14%, and it reversed the order's stability against small turns in 9 of the metals."]}, "run_times": {"this_property": ["r²SCAN single point (12 atoms, 108 k-points, spin-polarised, light settings): 9 s on 4 vCPUs (AMD EPYC).", "r²SCAN single point with exchange couplings (12 atoms, 700 k-points, spin-polarised): 10 min on 8 vCPUs (Intel Xeon).", "UppASD, classical Heisenberg Monte Carlo temperature scan with the model's ground state and spin waves (4 spins and 2,616 couplings per cell, supercells of some thousands of spins): 3.9 min on 4 vCPUs (AMD EPYC).", "Together these used 99 vCPU-minutes."]}}